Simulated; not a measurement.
{"formula": "LaRuGe", "space_group": "P4/nmm", "property": "surface energy and work function", "of": {"face": "(0 0 1)", "termination": "La, with Ge at 0.90 Å beneath it as cut"}, "method": {"name": "r²SCAN on a slab", "program": "dft", "known_error": "In our r²SCAN tests, work functions were 0.2 eV too low on average and up to 0.7 (37 faces of 16 crystals), and five elements' mean surface energies within 21% of measurement; compounds' are untested."}, "notes": ["The surface stress is rough: in our test on one face of a metal, it went from 0.8 to 1.9 N/m with the mesh and the thickness.", "The cut breaks 10.6 La–Ge (3.62 Å) bonds per nm², for the two new faces together.", "The slab is bare and stoichiometric. A learned potential (PET-OMat) chose its cut and starting positions, from which r²SCAN relaxed it. A reconstruction may have been missed, and no other thickness was tried."], "values": {"surface_energy_J_per_m2": 0.42, "work_function_eV": 2.22, "tensile_surface_stress_averaged_over_directions_N_per_m": 0.5, "outer_atoms_move_out_from_slab_middle_A": {"La": -0.08}}, "structure": {"origin_choice": 2, "cell": {"a": 4.338, "c": 7.078}, "sites": [["La", "2c", 0.25, 0.25, 0.3073], ["Ru", "2a", 0.75, 0.25, 0], ["Ge", "2c", 0.25, 0.25, 0.8193]], "relaxed_in": "r²SCAN", "starting_structure": "a calculated one from the Materials Project", "slab": {"atoms": 12, "thickness_A": 14.2, "surface_cell": {"a": 4.34, "b": 4.34, "gamma": 90.0}}}, "ground_state": {"method": "r²SCAN", "program": "dft", "energy_above_hull_meV_per_atom": 0, "magnetic_order": "none"}, "run_times": {"this_property": ["The learned potential PET-OMat, first guess at the structure, which DFT may not use (6 atoms): 8 s on 4 vCPUs (Intel Xeon).", "The learned potential PET-OMat, screening and relaxations of candidate slabs (at most 112 atoms, 12 faces): 2.1 min on 16 vCPUs (AMD EPYC).", "r²SCAN relaxation in a fixed cell (12 atoms, 81 k-points, cell with vacuum, 4 steps): 10 s on 16 vCPUs (AMD EPYC).", "r²SCAN single point, 2 runs: 24 s (6 atoms, 1,690 k-points) and 41 s (12 atoms, 169 k-points, cell with vacuum) on 4 vCPUs (AMD EPYC).", "Together these used 41 vCPU-minutes."]}}